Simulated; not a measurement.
{"formula": "ZnS", "space_group": "P6_3mc", "property": "point defect", "of": {"defect": "S vacancy", "site": ["S", "2b", "1/3", "2/3", 0.2916]}, "method": {"name": "DD-RSH-CAM supercell at one k-point, with the atoms relaxed from where r²SCAN left them after a search in PBEsol, and corrected for its size, with r²SCAN's changes of energy in a larger supercell of 192 atoms", "program": "VASP 6.6.1, with our DFT code for the band gap and the permittivities, and pydefect 0.10.1 for the correction", "known_error": "Seven anion vacancies' levels were 0.2 eV from measured ones on average; those tests had no larger supercell and no relaxation in the hybrid."}, "notes": ["An element's sites are numbered in the order in which the structure lists them.", "The remaining notes are on the crystal's structure and ground state.", "The gap in r²SCAN is typically 20 to 30% too narrow, by our tests."], "caution": "Some of these results are doubtful; see the notes after them.", "structure": {"cell": {"a": 3.81, "c": 18.689}, "sites": [["Zn", "2a", 0, 0, 0], ["Zn", "2b", "1/3", "2/3", 0.1668], ["Zn", "2b", "1/3", "2/3", 0.8332], ["S", "2a", 0, 0, 0.1251], ["S", "2b", "1/3", "2/3", 0.2916], ["S", "2b", "1/3", "2/3", 0.9581]], "relaxed_in": "r²SCAN", "starting_structure": "a calculated one from the Materials Project"}, "values": {"host_band_gap_eV": 4.11, "stable_charges": [2, 0, -1, -2], "transition_levels": [{"charges": "+2/0", "above_valence_band_eV": 1.96, "below_conduction_band_eV": 2.15}, {"charges": "0/-1", "above_valence_band_eV": 3.66, "below_conduction_band_eV": 0.45}, {"charges": "-1/-2", "above_valence_band_eV": 3.87, "below_conduction_band_eV": 0.24}]}, "ground_state": {"method": "r²SCAN", "program": "our DFT code", "energy_above_hull_meV_per_atom": 0, "magnetic_order": "none"}, "notes_on_the_results": {"notes": ["Charges from +2 to −2 were calculated, in a supercell of 84 atoms whose images lie 10.1 Å apart. There, at one mean-value k-point, away from Γ, VASP relaxed 39 defect structures with PBEsol, and then, with r²SCAN, the best at each charge that the defect held. A relaxation stops, often at its first step in the second functional, once it is predicted to gain under 4 meV more in the first or 8 meV in the second, and that gain is counted. One that runs out of steps may have up to 50 meV left. The size correction (after Kumagai and Oba) uses a static permittivity of 8.4 to 8.6 by axis. Each of three sites of S had its own search through the charges. The numbers here are for the site S2, on which the defect costs least in r²SCAN, to within 0.1 eV, in mid-gap.", "VASP then relaxed the perfect cell and five of the defect's structures in DD-RSH-CAM, on the same lattice. The perfect cell's atoms moved by up to 0.01 Å, which gained 0.01 eV, and the defect's structures were given the same moves beforehand. The valence-band top is the perfect cell's highest level, moved by r²SCAN's step from its k-point to the true top, and the gap of 4.1 eV is DD-RSH-CAM's by our DFT code. DD-RSH-CAM's share of exact exchange falls from 100% at short range to 18% at long range, which is the inverse of the crystal's electronic permittivity, and is half way between at 0.4 Å.", "With r²SCAN, VASP also relaxed the states that are stable or nearly so in a larger supercell, of 192 atoms whose images lie 15.2 Å apart, and corrected them likewise. That changed their energies by −0.03 eV at +2, −0.02 eV at +1, 0.00 eV at 0, +0.02 eV at −1 and +0.09 eV at −2. DD-RSH-CAM wasn't run in that cell, and its energies at those charges are given the same changes.", "As the Fermi level rises through the gap, the defect's charge goes from +2 to 0, then −1, then −2. (+2/0) lies 1.96 eV above the valence-band top and 2.15 eV below the conduction-band bottom. It takes more than one electron at once (negative U), and there the charge +1 lies 0.29 eV higher. (0/−1) lies 3.66 eV above the valence-band top and 0.45 eV below the conduction-band bottom. (−1/−2) lies 3.87 eV above the valence-band top and 0.24 eV below the conduction-band bottom.", "Counting from the valence-band top, the study from r²SCAN's energies, in HSE06's gap of 3.4 eV, has (+2/0) at 1.62 eV; (0/−1) at 2.96 eV; (−1/−2) at 3.00 eV. That puts (+2/0) 1.78 eV, (0/−1) 0.43 eV and (−1/−2) 0.39 eV below HSE06's conduction-band bottom.", "At a charge of +2, its 4 nearest Zn (at first 2.33 Å away) move about 0.55 Å outwards. At a charge of 0, its 4 nearest Zn (at first 2.33 Å away) move by up to 0.2 Å outwards and 0.5 Å inwards. At a charge of −1, with one unpaired electron and 62% of the atoms' spin on four Zn, its 4 nearest Zn (at first 2.33 Å away) move about 0.45 Å inwards. At a charge of −2, its 4 nearest Zn (at first 2.33 Å away) move about 0.45 Å inwards.", "The defect's own relaxation in DD-RSH-CAM gained 0.09 eV at +2, 0.07 eV at +1, 0.09 eV at 0, 0.08 eV at −1 and 0.08 eV at −2.", "The following capture's numbers are only for information, and aren't settled, since one of its two states isn't counted as stable. At a charge of +1 the defect can capture a hole from the valence-band top, which frees 2.25 eV. The atoms then move, by 7.9 amu^½ Å in mass-weighted distance, and give 1.21 eV to phonons, so the emission peaks at 1.04 eV. Of that relaxation, 0.12 eV is the correction for the cell's size, mostly for the ions' polarisation beyond it. The motion and its forces are only those within the cell. By the forces that set off that motion, the phonons' mean energy is 19 meV, and so the Huang–Rhys factor is 64. That makes the band 0.36 eV wide at half its height in the cold, and 0.60 eV at 300 K. The two states' parabolas cross 0.22 eV up, which is the classical barrier to capture without light. Any error in DD-RSH-CAM's gap passes into these energies. This capture is at the level (+2/+1), 2.25 eV above the valence-band top and 1.86 eV below the conduction-band bottom. That isn't among the levels above, since the state at a charge of +1 misses being stable by 0.29 eV where it comes nearest. In that state, with one unpaired electron and 45% of the atoms' spin on three Zn, its 4 nearest Zn (at first 2.33 Å away) move by up to 0.3 Å outwards.", "That near the conduction-band bottom, and at so high a charge, (−1/−2) may not lie in the gap at all, given the error of the correction for the cell's size.", "The levels on the other sites are only for information, and are from r²SCAN's energies in the first supercell, counted from HSE06's valence-band top. On S1 it costs 0.02 eV less in mid-gap, and has (+2/0) at 1.58 eV; (0/−2) at 2.99 eV. On S3 it costs 0.10 eV more in mid-gap, and has (+2/0) at 1.62 eV; (0/−1) at 2.84 eV; (−1/−2) at 2.95 eV.", "The charge −1 is stable by only 0.10 eV, which is within this method's error, so it may not be stable at all.", "Another form of this crystal is 1 meV per atom lower, so this one may be unstable to a distortion that this supercell can't hold."]}, "run_times": {"this_property": ["Our DFT code, r²SCAN DFPT permittivity and Born charges with their ground state (12 atoms, 98 k-points, further k-points of its own for the field's response): 18 s on 16 vCPUs (AMD EPYC).", "Our DFT code, RPA@r²SCAN dielectric matrix at one q-point with its ground state (12 atoms, 4 k-points, 980 empty bands, 150 eV screening cutoff): 19 s on 16 vCPUs (AMD EPYC).", "Our DFT code, DD-RSH-CAM single point (12 atoms, 72 k-points): 59 s on 16 vCPUs (AMD EPYC).", "Our DFT code, r²SCAN single point (12 atoms, 72 k-points): 22 s on 4 vCPUs (Intel Xeon).", "Our DFT code, HSE06 single point (12 atoms, 72 k-points): 31 s on 16 vCPUs (AMD EPYC).", "Our DFT code, r²SCAN single point with band energies (12 atoms, 128 k-points, bands at 4 k-points): 31 s on 4 vCPUs (Intel Xeon).", "Our DFT code, r²SCAN DFPT Γ-point phonons, permittivity and Born charges with their ground state (12 atoms, 98 k-points, further k-points of its own for the field's response): 44 s on 16 vCPUs (AMD EPYC).", "pydefect, finite-size charge corrections, 52 runs: 2 to 4 s each on 4 vCPUs, summing to 2.1 min.", "Its runs, timed or not, include those on the perfect crystal, and the semilocal search for the defect's structures."]}}